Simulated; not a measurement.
{"formula": "C14H13F2N3O2S", "space_group": "P-1", "property": "band gap", "method": {"name": "HSE06, without phonons or spin–orbit coupling, but for the values that name the coupling", "program": "dft", "known_error": ""}, "notes": ["Coordinates of k are in the reciprocal axes of the conventional cell."], "structure": {"cell": {"a": 7.52, "b": 8.979, "c": 10.077, "alpha": 95.86, "beta": 99.6, "gamma": 95.44}, "sites": [["C", "2i", 0.0176, 0.1845, 0.4431], ["C", "2i", 0.032, 0.6114, 0.3413], ["C", "2i", 0.1273, 0.4034, 0.607], ["C", "2i", 0.1417, 0.8337, 0.5046], ["C", "2i", 0.1511, 0.3024, 0.4988], ["C", "2i", 0.1649, 0.73, 0.3981], ["C", "2i", 0.1779, 0.7894, 0.9421], ["C", "2i", 0.2237, 0.7284, 0.0599], ["C", "2i", 0.2588, 0.2252, 0.8887], ["C", "2i", 0.2884, 0.0287, 0.0361], ["C", "2i", 0.3058, 0.8258, 0.1775], ["C", "2i", 0.3344, 0.9816, 0.1692], ["C", "2i", 0.364, 0.2905, 0.1347], ["C", "2i", 0.4783, 0.2349, 0.2534], ["H", "2i", 0.0366, 0.1072, 0.3581], ["H", "2i", 0.0544, 0.5321, 0.2592], ["H", "2i", 0.1121, 0.2321, 0.8763], ["H", "2i", 0.2321, 0.495, 0.6496], ["H", "2i", 0.2459, 0.9263, 0.5458], ["H", "2i", 0.2364, 0.3223, 0.1623], ["H", "2i", 0.2749, 0.316, 0.4579], ["H", "2i", 0.283, 0.147, 0.8053], ["H", "2i", 0.3278, 0.3363, 0.8838], ["H", "2i", 0.3833, 0.7723, 0.765], ["H", "2i", 0.4357, 0.3911, 0.1077], ["H", "2i", 0.4409, 0.0542, 0.367], ["H", "2i", 0.4856, 0.3142, 0.3442], ["O", "2i", 0.418, 0.5994, 0.2995], ["O", "2i", 0.4955, 0.8573, 0.4218], ["N", "2i", 0.2084, 0.9331, 0.929], ["N", "2i", 0.3293, 0.1759, 0.0177], ["N", "2i", 0.3959, 0.0892, 0.2764], ["S", "2i", 0.3658, 0.7476, 0.3305], ["F", "2i", 0.0947, 0.698, 0.8297], ["F", "2i", 0.1854, 0.5795, 0.0618]], "relaxed_in": "r²SCAN+rVV10", "starting_structure": "a measured one from the Crystallography Open Database"}, "values": {"band_gap_eV": 2.85, "gap_type": "indirect", "valence_top_at": "zone-boundary point k = (0.5, −0.5, 0)", "conduction_bottom_at": "zone-boundary point k = (0, 0.5, −0.5)", "least_direct_gap_eV": 2.9, "least_direct_gap_at": "zone-boundary point k = (0, 0.5, −0.5)", "band_gap_with_spin_orbit_eV": 2.85}, "ground_state": {"method": "r²SCAN+rVV10", "program": "dft", "energy_above_hull_meV_per_atom": 312, "band_gap_eV": 2.1, "magnetic_order": "none"}, "notes_on_the_results": {"notes": ["Spin–orbit coupling doesn't change the gap in r²SCAN on this structure, and so is taken not to change HSE06's."]}, "run_times": {"this_property": ["HSE06 single point with band energies (70 atoms, 18 k-points, bands at 7 k-points): 49 s on 32 vCPUs (Intel Xeon).", "r²SCAN single point, 2 runs (70 atoms): 12 s (18 k-points) and 36 s (72 k-points) on 16 vCPUs (Intel Xeon).", "r²SCAN single point with band energies, 3 runs (70 atoms, 18 k-points): from 32 s (bands at 30 k-points) to 57 s (bands at 96 k-points) on 16 vCPUs (Intel Xeon), summing to 2.2 min.", "r²SCAN+SOC single point with band energies (70 atoms, 18 k-points, with a search for the band edges over many further k-points): 55 s on 16 vCPUs (Intel Xeon).", "Together these used 88 vCPU-minutes.", "Of these, the runs added for a study of the band edges with spin–orbit coupling (methods run: r²SCAN, r²SCAN+SOC) used 62 vCPU-minutes.", "A calculation may also rest on runs that weren't added for it."]}}